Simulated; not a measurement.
{"formula": "Ge2SeS", "space_group": "P2_1/m", "property": "point defect", "of": {"defect": "S on Ge's site", "site": ["Ge", "2e", 0.1103, 0.25, 0.3669]}, "method": {"name": "r²SCAN+rVV10 supercell at one k-point, searched from several starting structures in PBEsol, corrected for its size, and set against HSE06's band edges", "program": "VASP 6.6.1, with our DFT code for the band edges and the permittivity, and pydefect 0.10.1 for the correction", "known_error": "This sort of defect wasn't checked systematically, but donors' levels deeper than 0.1 eV were 0.4 eV from measured ones on average, and anion vacancies' 0.6 eV; formation energies were 0.5 eV off for Schottky and Frenkel pairs, nearly all in halides, and a like calculation of neutral oxygen vacancies was 0.8 eV off."}, "notes": ["Charges from +2 to −2 were calculated, in a supercell of 48 atoms whose images lie 9.7 Å apart. There, at one mean-value k-point, away from Γ, VASP relaxed 19 defect structures with PBEsol, and then, with r²SCAN+rVV10, the best at each charge that the defect held. A relaxation stops, often at its first step in the second functional, once it is predicted to gain under 4 meV more in the first or 8 meV in the second, and that gain is counted. One that runs out of steps may have up to 50 meV left. The size correction (after Kumagai and Oba) uses a static permittivity of 17 to 22 by axis. Of two sites it is on the one that is lowest at a charge of +2, by 0.10 eV in PBEsol. Its other charges were started only there, and on another site its levels may differ.", "Only the nearest neighbours are listed, so longer bonds may be left out.", "The remaining notes are on the crystal's structure and ground state.", "The gap in r²SCAN+rVV10 is typically 20 to 30% too narrow, by our tests."], "caution": "Some of these results are doubtful; see the notes after them.", "values": {"stable_charges": null, "transition_levels": null, "formation_energy_with_fermi_level_at_valence_band_top_eV": null, "formation_energy_with_fermi_level_in_mid_gap_eV": null}, "structure": {"cell": {"a": 4.499, "b": 3.708, "c": 10.725, "beta": 90.54}, "sites": [["Ge", "2e", 0.1103, 0.25, 0.3669], ["Ge", "2e", 0.3631, 0.25, 0.8847], ["Se", "2e", 0.5082, 0.25, 0.6536], ["S", "2e", 0.9856, 0.25, 0.1462]], "relaxed_in": "r²SCAN+rVV10", "starting_structure": "an ordered model of a disordered alloy, made by putting other elements into a structure from the Materials Project or the Crystallography Open Database and relaxing it with the learned potential PET-OMat"}, "ground_state": {"method": "r²SCAN+rVV10", "program": "our DFT code", "energy_above_hull_meV_per_atom": 30, "magnetic_order": "none"}, "notes_on_the_results": {"notes": ["The band edges are HSE06's, by our DFT code, 1.5 eV apart. Aligned by the mean electrostatic potential, HSE06's valence-band top lies 0.16 eV below r²SCAN+rVV10's, and its conduction-band bottom 0.19 eV above r²SCAN+rVV10's, whose gap is 1.20 eV with the supercell's settings. Unless it is said below, a deep level stays put while those edges move, so its depth changes by that edge's shift.", "The defect's levels aren't settled, since at a charge of +2 and −2 the whole cell rearranged. Started from the same rearrangement, the perfect supercell gains nothing that matters in PBEsol, so the rearrangement is the defect's own, and reaches too far for this cell.", "The study goes on without counting those runs of the defect, so none of the numbers below is settled. As the Fermi level rises through the gap, the defect's charge goes from 0 to −1, then −2. (0/−1) lies 0.67 eV above the valence-band top and 0.88 eV below the conduction-band bottom. (−1/−2) lies 0.79 eV above the valence-band top and 0.75 eV below the conduction-band bottom. At a charge of −1 the hole has a wide orbital made of the band's own states, so that hole's energy is counted from the valence-band top, and moves with it from r²SCAN to HSE06.", "At a charge of 0, it has 1 S at 2.06 Å and 1 Se at 2.25 Å, where Ge had 1 S at 2.43 Å and 2 Se at 2.54 Å, and lies 1.1 Å off the site. At a charge of −1, with one unpaired electron and 61% of the atoms' spin on one S and three Se, it has 1 S at 2.02 Å, where Ge had 1 S at 2.43 Å and 2 Se at 2.54 Å, and lies 1.5 Å off the site, and one S atom has moved 0.8 Å away from the defect's site. At a charge of −2, it has 1 S at 2.05 Å and 1 Ge at 2.46 Å, where Ge had 1 S at 2.43 Å and 2 Se at 2.54 Å, and lies 0.7 Å off the site, and one Ge atom has moved 0.9 Å towards the defect's site.", "Formation energy, not settled: 2.03 eV with the Fermi level in mid-gap (2.14 eV at the valence-band top and 0.51 eV at the conduction-band bottom), under the conditions of growth that favour the defect most, with chemical potentials, counted from the elements at 0 K, of −0.60 eV for S and 0.00 eV for Ge, in equilibrium with solid GeS₂ from the Materials Project and solid GeSe from Alexandria. These energies put the crystal 30 meV per atom above its competing phases of other formulas, so it is taken as level with them, which narrows the chemical potentials' range or fixes them.", "At a charge of −2 the defect can capture a hole from the valence-band top, which frees 0.79 eV. Its luminescence isn't settled, since its levels aren't, so these numbers are only for information. The atoms then rearrange, by 16.8 amu^½ Å in mass-weighted distance, and give 0.59 eV to phonons, so the emission peaks at 0.20 eV. Of that relaxation, 0.04 eV is the correction for the cell's size, mostly for the ions' polarisation beyond it. The motion and its forces are only those within the cell. An atom moves by 1.5 Å or more, so that distance is too long if a like site lies nearer. By the forces that set off that motion, the phonons' mean energy is 11 meV, and so the Huang–Rhys factor is 52. That makes the band 0.19 eV wide at half its height in the cold, and 0.42 eV at 300 K. The two states' parabolas cross 0.02 eV up, which is the classical barrier to capture without light. Any error in HSE06's gap passes into these energies.", "At a charge of +2, 0 and −2 at least one starting structure didn't settle, or rearranged the whole cell, and is left out.", "These further numbers aren't settled. States at a charge of +2 and −2 aren't counted, since the whole cell rearranged. If they are counted, then by r²SCAN+rVV10's own states, at +2, 0, −1 and −2, (+2/0) lies 0.11 eV above the valence-band top, and (0/−2) lies 0.53 eV above the valence-band top. The formation energy in mid-gap is then 1.66 eV, under the conditions of growth that favour the defect most."]}, "run_times": {"this_property": ["Our DFT code, r²SCAN single point, 2 runs (8 atoms): 7 s (60 k-points) and 12 s (200 k-points) on 4 vCPUs (AMD EPYC).", "Our DFT code, r²SCAN single point with band energies, 3 runs (8 atoms): from 6 s (60 k-points, bands at 24 k-points) to 16 s (60 k-points, bands at 110 k-points) on 4 vCPUs (AMD EPYC), summing to 33 s.", "Our DFT code, HSE06 single point with band energies (8 atoms, 96 k-points, bands at 4 k-points): 1.8 min on 16 vCPUs (AMD EPYC).", "Our DFT code, r²SCAN DFPT Γ-point phonons, permittivity and Born charges with their ground state (8 atoms, 120 k-points, 360-point k-mesh for the density and further k-points of its own for the field's response): 2.0 min on 16 vCPUs (AMD EPYC).", "pydefect, finite-size charge corrections, 27 runs: 2 to 3 s each on 4 vCPUs, summing to 62 s.", "Its runs, timed or not, include those on the perfect crystal, and any on an element, but not those behind its hull of competing phases."]}}